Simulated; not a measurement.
{"formula": "Rb4SrU3S12", "space_group": "Im-3m", "property": "effective masses", "method": {"name": "r²SCAN+rVV10 without spin–orbit coupling or phonons, as the bare bands' conductivity masses, averaged over each edge's carriers at 300 K", "program": "The DFT code and BoltzTraP2 26.3.1"}, "notes": ["The distance to the next band is the least at one k-point, among the states within 0.1 eV of the edge.", "The calculated cell is nearly 4 copies of a smaller one. That folds the bands, so the next band can be the same one, brought from another wavevector.", "In reality an actinide's 5f bands are much changed by spin–orbit coupling and by correlation, which are left out, so the figures for any edge that is made of them are only a rough guide.", "The remaining notes are on the crystal's structure and ground state.", "The ground state's two gaps alone don't show whether spin–orbit coupling has inverted the bands.", "With spin–orbit coupling a gap in r²SCAN+rVV10 is usually too narrow, unless the bands are inverted, so it needn't be nearer the real one than the gap without."], "caution": "Some of these results are doubtful; see the notes after them.", "values": {"electron_mass_mₑ": 5.1, "electron_density_of_states_mass_mₑ": 7.9, "effective_density_of_conduction_states_at_300_K_per_cm3": 5.5e+20, "distance_to_the_next_conduction_band_eV": 0.0, "hole_mass_mₑ": 0.65, "hole_density_of_states_mass_mₑ": 3.3, "effective_density_of_valence_states_at_300_K_per_cm3": 1.5e+20, "distance_to_the_next_valence_band_eV": 0.0}, "structure": {"cell": {"a": 10.465}, "sites": [["Rb", "8c", 0.25, 0.25, 0.25], ["Sr", "2a", 0, 0, 0], ["U", "6b", 0, 0.5, 0.5], ["S", "12d", 0.25, 0, 0.5], ["S", "12e", 0.269, 0, 0]], "relaxed_in": "r²SCAN+rVV10", "starting_structure": "a calculated one from the Alexandria database"}, "ground_state": {"method": "r²SCAN+rVV10", "program": "dft", "energy_above_hull_meV_per_atom": 76, "magnetic_order": "none"}, "notes_on_the_results": {"notes": ["Three bands meet at the conduction bottom, to within 5 meV.", "Three bands meet at the valence top, to within 5 meV.", "The remaining notes are on the crystal's structure and ground state.", "At its size, the gap in r²SCAN+rVV10 is typically 20 to 40% too narrow, by our tests, and can be under half the real one."], "on_the_method": {"known_error": "We have no test on bands as narrow as its electrons', whose masses depend strongly on the functional, and whose real carriers often hop as small polarons."}}, "run_times": {"this_property": ["r²SCAN+rVV10 single point with band energies, 6 runs (20 atoms, 4×4×4 k-mesh): from 9 s (bands at 10 k-points) to 1.9 min (bands at 320 k-points) on 16 vCPUs, summing to 3.8 min.", "BoltzTraP2, band interpolation and Boltzmann transport (20 atoms, 12 bands, 382 irreducible k-points): 8 s on 4 vCPUs (Intel Xeon).", "Together these used 61 vCPU-minutes."]}}